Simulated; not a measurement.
{"formula": "NaH2PO4·2H2O", "space_group": "P2_12_12_1", "property": "elastic stiffness", "method": {"name": "r²SCAN, from the stresses under strains of about 1% with the atoms relaxed, at 0 K", "program": "dft", "known_error": "In our tests of r²SCAN on semiconductors and insulators without moments, the bulk modulus was typically 6% from the measured one (167 crystals), and the shear modulus 4%, mostly too high (57)."}, "notes": ["The constants are the independent ones, in Voigt's notation, with x along a and y in the plane of a and b.", "The first three moduli are a polycrystal's, as Hill's means of Reuss's and Voigt's bounds, and they give the sound speeds and the Debye temperature. The hydrostatic bulk modulus is a single crystal's, in the limit of zero pressure. The minimum conductivity is Cahill's estimate of what vibrations alone would carry in the same solid fully disordered, at high temperature, and isn't the crystal's.", "An elastically stable crystal can still have unstable vibrations.", "The remaining notes are on the crystal's structure and ground state.", "The gap in r²SCAN is typically 20 to 30% too narrow, by our tests."], "structure": {"cell": {"a": 6.548, "b": 7.183, "c": 11.259}, "sites": [["Na", "4a", 0.2175, 0.1091, 0.4216], ["H", "4a", 0.0143, 0.4347, 0.3766], ["H", "4a", 0.0159, 0.0959, 0.6518], ["H", "4a", 0.0936, 0.4713, 0.5039], ["H", "4a", 0.1244, 0.6495, 0.2556], ["H", "4a", 0.1427, 0.4709, 0.1802], ["H", "4a", 0.2252, 0.2654, 0.9669], ["P", "4a", 0.0419, 0.7839, 0.6517], ["O", "4a", 0.0236, 0.3785, 0.4554], ["O", "4a", 0.0452, 0.5453, 0.2264], ["O", "4a", 0.0528, 0.7741, 0.7847], ["O", "4a", 0.0687, 0.9872, 0.6022], ["O", "4a", 0.1823, 0.2204, 0.8846], ["O", "4a", 0.1977, 0.6653, 0.5861]], "relaxed_in": "r²SCAN", "starting_structure": "a measured one from the Crystallography Open Database"}, "values": {"bulk_modulus_GPa": 27.1, "shear_modulus_GPa": 13.7, "young_modulus_GPa": 35.2, "poisson_ratio": 0.28, "elastically_stable": true, "elastic_constants_GPa": {"C11": 29.5, "C12": 15.3, "C13": 23.2, "C22": 46.6, "C23": 25.3, "C33": 58.3, "C44": 18.2, "C55": 20.6, "C66": 10.7}, "density_g_per_cm3": 1.96, "hydrostatic_bulk_modulus_GPa": 25.0, "bulk_modulus_bounds_GPa": [25.0, 29.1], "shear_modulus_bounds_GPa": [12.9, 14.6], "universal_anisotropy_index": 0.84, "bulk_over_shear_modulus": 1.97, "young_moduli_along_x_y_z_GPa": [19.5, 34.3, 35.5], "linear_compressibilities_along_x_y_z_per_TPa": [26.6, 12.0, 1.36], "longitudinal_sound_speed_km_per_s": 4.82, "transverse_sound_speed_km_per_s": 2.65, "mean_sound_speed_km_per_s": 2.95, "debye_temperature_K": 416, "minimum_lattice_thermal_conductivity_W_per_m_K": 1.3}, "measured": ["Measured: density 1.91 g/cm³ (orthorhombic, 298 K).", "Measured: density 1.91 g/cm³ (given as specific gravity)."], "ground_state": {"method": "r²SCAN", "program": "dft", "energy_above_hull_meV_per_atom": 0, "magnetic_order": "none"}, "run_times": {"this_property": ["r²SCAN relaxation in a fixed cell for the elastic constants, 7 runs (56 atoms, 36 k-points): from 22 s (2 steps) to 67 s (8 steps) on 16 vCPUs (AMD EPYC), summing to 6.1 min."]}}